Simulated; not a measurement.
{"formula": "VRh3", "space_group": "Pm-3m", "property": "plasma frequency and Fermi velocity", "method": {"name": "r²SCAN", "program": "The DFT code and BoltzTraP2 26.3.1", "known_error": "In our tests on 28 metals, its plasma frequencies missed the measured ones by 13% in the median and were mostly too high, most of all in the magnets Fe and FeSn, at 1.7 and 2.6 times the measured."}, "notes": ["BoltzTraP2 interpolated the bands from 140 irreducible k-points. The sums over the Fermi surface are at 300 K, without spin–orbit coupling. The plasma frequency is Drude's, unscreened. All electrons are taken to have one mean free path λ, which isn't calculated. Correlations that make electrons heavier are left out.", "The remaining notes are on the crystal's structure and ground state.", "A real form can lie above another if it is made at high pressure or temperature. DFT can also misrank two forms, as r²SCAN puts rutile above anatase, and hcp Co above bcc."], "caution": "The crystal's structure or ground state is in some doubt; see the notes after the results.", "structure": {"cell": {"a": 3.774}, "sites": [["V", "1a", 0, 0, 0], ["Rh", "3c", 0, 0.5, 0.5]], "relaxed_in": "r²SCAN", "starting_structure": "a measured one from the Crystallography Open Database"}, "values": {"plasma_frequency_eV": 5.68, "rms_fermi_velocity_1e5_m_per_s": 5.68, "resistivity_times_mean_free_path_1e-16_ohm_m2": 9.24}, "ground_state": {"method": "r²SCAN", "program": "dft", "energy_above_hull_meV_per_atom": 9, "magnetic_order": "none"}, "notes_on_the_results": {"notes": ["The remaining notes are on the crystal's structure and ground state.", "The crystal lies 9 meV per atom above another structure of this formula, one from the Materials Project in space group P6_3/mmc."]}, "run_times": {"this_property": ["r²SCAN single point with band energies, 3 runs (4 atoms, 864 k-points): from 4 s (bands at 140 k-points) to 9 s (bands at 320 k-points) on 4 vCPUs, summing to 18 s.", "BoltzTraP2, band interpolation and Boltzmann transport, 2 runs (4 atoms, 8 bands): 11 s (60 irreducible k-points) and 12 s (140 irreducible k-points) on 4 vCPUs (AMD EPYC).", "Together these used 2.7 vCPU-minutes."]}}